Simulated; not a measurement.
{"formula": "Ba3Si2P4", "space_group": "C2/c", "property": "orbital make-up of the electronic states", "method": {"name": "r²SCAN+rVV10, with Löwdin's projections of the states", "program": "our DFT code", "known_error": "In our tests on 61 crystals, our DFT code and VASP agreed within 0.05 eV on a centre and 1 point on a share nine times in ten, but another choice of orbitals often changes a share by 10 to 60% of itself, and typically moves a centre by 0.1 eV, or by 0.3 for an early metal's d and 0.7 for a metal's p."}, "notes": ["Our DFT code projects the states on free atoms' orbitals, made orthogonal by Löwdin's method, and our own script averages over energy, so counts and shares are approximate.", "A shell's centre is the mean energy of the middle 80% of its filled states, over all its element's atoms, and its marks are the means around their 10% and 90% points. Its count includes its share of the bonds, so a formally empty shell has one too.", "Energies are from the valence-band top, and states are counted down to −17 eV. A shell may have gaps between its marks, so its centre is a mean and needn't be a level. Weight in a distant band can pull a mark far out, and the centre too.", "The shares of the highest filled and the lowest empty state are means over any states that are degenerate with them. Those within 0.3 eV can differ, since a flatter band nearby can outweigh that state.", "The rest of the states lies in shells that aren't named, such as most elements' outer s, or in no orbital, as between the atoms. Most metals' empty p shells aren't projected on, so their neighbours' counts and shares take in part of that weight.", "The empty d shell of Ba is projected on for the shares, and not for the counts.", "The d shell of Ba is wide enough to take in part of the neighbours' states, so its weight in the filled states can be too high.", "These states are calculated without spin–orbit coupling, which would split Ba 5p."], "caution": "The crystal's structure or ground state is in some doubt; see the notes after the results.", "structure": {"cell": {"a": 15.71, "b": 8.92, "c": 6.864, "beta": 95.62}, "sites": [["Ba", "4e", 0, 0.005, 0.25], ["Ba", "8f", 0.1254, 0.3718, 0.5376], ["Si", "8f", 0.1919, 0.1556, 0.9991], ["P", "8f", 0.0716, 0.2787, 0.0153], ["P", "8f", 0.2094, 0.0589, 0.6872]], "relaxed_in": "r²SCAN+rVV10", "starting_structure": "a calculated one from the Alexandria database"}, "values": {"filled_shells": {"Ba 5p": {"electrons_per_atom": 6.0, "centre_eV": -13.2, "lower_mark_eV": -13.8, "upper_mark_eV": -12.3}, "Si 3p": {"electrons_per_atom": 2.6, "centre_eV": null, "lower_mark_eV": null, "upper_mark_eV": -1.5}, "P 3p": {"electrons_per_atom": 4.4, "centre_eV": -1.96, "lower_mark_eV": -5.6, "upper_mark_eV": -0.5}}, "shares_within_0.3_eV_of_the_valence_band_top_percent": {"P 3p": 72, "Si 3p": 11, "Ba 5d": 9, "the rest": 8}, "shares_within_0.3_eV_of_the_conduction_band_bottom_percent": {"Ba 5d": 43, "Si 3p": 23, "P 3p": 18, "the rest": 17}, "shares_of_the_highest_filled_state_percent": {"P 3p": 74, "Si 3p": 11, "Ba 5d": 6, "the rest": 9}, "shares_of_the_lowest_empty_state_percent": {"Ba 5d": 42, "Si 3p": 26, "P 3p": 14, "the rest": 18}}, "ground_state": {"method": "r²SCAN+rVV10", "program": "our DFT code", "energy_above_hull_meV_per_atom": 99, "magnetic_order": "none"}, "notes_on_the_results": {"notes": ["Part of Si 3p lies far down, among the s bands, which pull its lower mark down to −10.3 eV, and can pull its centre too, which comes out at −4.93 eV, so neither is given as a value.", "The highest energy at which Ba 5p holds most of the states is −12.54 eV, and the next band begins 0.35 eV above that.", "The remaining notes are on the crystal's structure and ground state.", "Another structure of this formula, one built by analogy with a form of Ba₃Si₂As₄, in space group C2/c too but with its atoms arranged differently, lies 94 meV per atom below the crystal.", "At its size, the gap in r²SCAN+rVV10 is typically 20 to 40% too narrow, by our tests, and can be under half the real one."]}, "run_times": {"this_property": ["Our DFT code, r²SCAN+rVV10 single point with density of states, 2 runs (18 atoms, 80 k-points, 392-point k-mesh for the density of states): 41 to 46 s each on 16 vCPUs (AMD EPYC).", "Of these, the runs added for the analysis of the shells (methods run: r²SCAN+rVV10) used 11 vCPU-minutes.", "Of these, the runs added for the analysis of the band edges (methods run: r²SCAN+rVV10) used 12 vCPU-minutes.", "A calculation may also rest on runs that weren't added for it."]}}